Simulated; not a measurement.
{"formula": "SrZrO3", "space_group": "C2/m", "property": "band gap", "method": {"name": "HSE06, without phonons or spin–orbit coupling, but for the values that name the coupling", "program": "dft", "known_error": "In our tests on crystals other than halides to which it gave 4 to 6 eV, HSE06 missed 14 measured band gaps by 0.4 eV on average, nearly always too narrow, and 28 edges of absorption by as much, either way."}, "notes": ["HSE06's band edges were sought on its k-mesh, at points where the ground state's bands lie at or near their edges, and where its own levels pointed to a narrower gap. So a place that symmetry doesn't fix is usually taken from those bands, and is only rough.", "Coordinates of k are in the reciprocal axes of the conventional cell."], "structure": {"cell": {"a": 11.801, "b": 3.872, "c": 6.754, "beta": 96.29}, "sites": [["Sr", "4i", 0.1311, 0, 0.3748], ["Zr", "4i", 0.3726, 0, 0.0909], ["O", "4i", 0.1734, 0, 0.9927], ["O", "4i", 0.3353, 0, 0.3737], ["O", "4i", 0.4569, 0, 0.8128]], "relaxed_in": "r²SCAN", "starting_structure": "a calculated one from the Alexandria database"}, "values": {"band_gap_eV": 5.3, "gap_type": "indirect", "valence_top_at": "near k = (0.75, 0.03, 0.17)", "conduction_bottom_at": "Γ", "least_direct_gap_eV": 5.35, "least_direct_gap_at": "Γ", "band_gap_with_spin_orbit_eV": 5.3}, "ground_state": {"method": "r²SCAN", "program": "dft", "energy_above_hull_meV_per_atom": 109, "band_gap_eV": 4.33, "magnetic_order": "none"}, "notes_on_the_results": {"notes": ["Spin–orbit coupling doesn't change the gap in r²SCAN on this structure, and so is taken not to change HSE06's.", "The remaining notes are on the crystal's structure and ground state.", "The crystal lies 109 meV per atom above another structure of this formula, a measured one (COD 1528398) in space group Pnma."]}, "run_times": {"this_property": ["HSE06 single point with band energies (10 atoms, 36 k-points, bands at 5 k-points): 10 s on 16 vCPUs (AMD EPYC).", "r²SCAN+SOC single point with band energies (10 atoms, 60 k-points, with a search for the band edges over many further k-points): 11 s on 16 vCPUs (AMD EPYC).", "Together these used 5.6 vCPU-minutes.", "Of these, the runs added for a study of the band edges with spin–orbit coupling (methods run: r²SCAN+SOC) used 2.9 vCPU-minutes.", "A calculation may also rest on runs that weren't added for it."]}}